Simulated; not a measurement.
{"formula": "ZnFe2O4", "space_group": "Fd-3m", "property": "the elastic constants, and the bulk, shear and Young's moduli", "method": {"name": "small strains, starting from the crystal as relaxed in revPBE", "program": "our DFT code", "run_in": "revPBE", "as_run": ["Our DFT code strained the relaxed crystal, in revPBE."], "in_general": "The cell is strained slightly along each independent direction, its atoms are relaxed, and the elastic constants are read from the stresses, in the ground state's own method and magnetic order. The moduli are Hill's means for a dense polycrystal at 0 K. They say how a perfect crystal gives at first, and nothing of when it yields or breaks. Our DFT code, VASP or ABINIT gives the forces and stresses, and our own scripts fit the constants to them. Outside our DFT code they also relax the atoms, and they correct VASP's stress for its cutoff."}, "notes": ["Our DFT code strained the relaxed crystal, in revPBE."], "values": {"bulk_modulus_in_GPa": 146, "shear_modulus_in_GPa": 57, "Young's_modulus_in_GPa": 152}, "structure": {"origin_choice": 2, "cell": {"a": 8.564}, "sites": [["Zn", "8a", 0.125, 0.125, 0.125], ["Fe", "16d", 0.5, 0.5, 0.5], ["O", "32e", 0.2609, 0.2609, 0.2609]], "relaxed_in": "revPBE", "starting_structure": "a measured one from the Crystallography Open Database"}, "notes_on_the_results": {"notes": ["Elastic constants in GPa (atoms relaxed under strains of about 1%, averaged over magnetic domains): C₁₁ = 197, C₁₂ = 120, C₄₄ = 75.2.", "A polycrystal, by Hill's mean: bulk modulus 146 GPa, shear modulus 57.5 GPa, Young's modulus 152 GPa, Poisson's ratio 0.33."]}, "run_times": {"this_calculation": ["Our DFT code, revPBE relaxation in a fixed cell for the elastic constants, 5 runs (28 atoms, 245 k-points, spin-polarised): from 1.9 min (1 step) to 21 min (6 steps) on 16 vCPUs, summing to 48 min."]}}